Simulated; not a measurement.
{"material": "Pnma GeSe(100) on F-43m ScPdSb(110)", "family": "junctions of semiconductors and insulators", "design": {"substrate": "ScPdSb", "film": "GeSe", "fit": 1}, "method": "One abrupt interface between two stoichiometric slabs in vacuum, at 0 K, with the film strained to the substrate. Indices are on the axes of each space group's standard setting. Each crystal was relaxed beforehand in r²SCAN+rVV10 in VASP. The learned potential PET-MAD ranked its faces and endings, and with D3 chose the arrangement, and but for magnetic metals and some other magnets set the film's thinning and inner displacements and each slab's far face, which DFT holds as they are. r²SCAN+rVV10 in our DFT code (PAW, 480 eV, dipole correction) relaxed up to 6 Å on each side of the interface, and the same atoms of each slab alone, for up to three pairs of endings. The values are those of the pair with the highest work of separation less the cost of its two cuts, which is the potential's less what the bare slabs gain in DFT. Band edges are those of the unstrained bulk crystals in HSE06, plus any spin–orbit shift from r²SCAN in VASP, lined up by the atoms' potentials in each slab's middle, and followed to the interface along any field there.", "check_against_measurements": {"summary": "The valence offsets were compared with published measurements on 103 pairs, whatever face was measured, and the conduction offsets on 40, many of them derived from measured gaps. They were 0.91 and 0.93 eV off (root mean square). Half of the valence offsets were within 0.38 eV, but 19 missed by over 1 eV, and the worst by 3.9 eV. Sorted afterwards, those with a face that is said to be made neutral by a partly filled plane, or with a warning of a field, did no better than predicting no change, and those with a gap of over 6 eV were about 1.2 eV off. The work and the dipole are unchecked. About a fifth of the library was added after this comparison: most of its magnets, ordered alloys and semimetals, every crystal of over 24 atoms, and those with Pr, Nd or a noble gas.", "properties": {"valence offset": {"bar": "missed, with a mean error in a change of 0.92 eV, against a bar of 0.35 and 1.76 for predicting no change", "least_change_taken_as_resolved": "0.95 eV"}, "conduction offset": {"bar": "missed, with a mean error in a change of 0.70 eV, against a bar of 0.35 and 1.42 for predicting no change", "least_change_taken_as_resolved": "0.95 eV"}}}, "known_limit": "Our DFT code often warns that a k-mesh, which is shifted off Γ, lacks the crystal's symmetry. For 107 bulk crystals with that warning, the HSE06 gaps were within 0.1 eV of VASP's. Its effect on the slabs is untested.", "warnings": ["Nothing tests how far the two crystals would react in time, or whether this interface could be grown. Other faces, endings or oxygen contents can give very different values."], "caution": "Some of these results are doubtful; see the notes after them.", "substrate": {"formula": "ScPdSb", "space_group": "F-43m", "lattice_lengths_A": [6.328, 6.328, 6.328], "face": "(110)", "cells_in_the_ending": 1, "outer_planes_before_relaxing": "ScPdSb, ScPdSb at 2.2 Å", "on_the_relaxed_bare_face": "each element's outermost atom lies at a depth of 0.0 Å for Sb, 0.3 Å for Sc and 0.3 Å for Pd", "hse06_gap_eV": 0.4, "r2scan_rvv10_gap_without_spin_orbit_coupling_eV": 0.33, "spin_orbit_coupling_included": true, "bare_ionisation_energy_eV": 3.99, "bare_electron_affinity_eV": 3.59}, "film": {"formula": "GeSe", "space_group": "Pnma", "lattice_lengths_A": [10.904, 3.785, 4.571], "face": "(100)", "cells_in_the_ending": 1, "outer_planes_before_relaxing": "GeSe, GeSe at 2.6 Å", "on_the_relaxed_bare_face": "each element's outermost atom lies at a depth of 0.0 Å for Ge and 0.2 Å for Se", "note": "The lattice lengths are the unstrained crystal's, and the bare levels the strained film's.", "hse06_gap_eV": 1.33, "r2scan_rvv10_gap_without_spin_orbit_coupling_eV": 1.04, "spin_orbit_coupling_included": true, "bare_ionisation_energy_eV": 4.92, "bare_electron_affinity_eV": 3.59}, "fit": "5 cells of GeSe(100) on 3 of ScPdSb(110), with [001] along [1-10], in 84.9 Å² and 190 atoms; the film is strained by +0.3% and −2.1% in the plane and +0.7% along its normal", "values": {"valence_offset_eV": -1.04, "conduction_offset_eV": -0.11, "work_of_separation_J_per_m2": 0.9, "shortest_distance_across_A": 2.49, "interface_dipole_eV": -0.11, "alignment": "between types I and II, as the two conduction edges are nearly level"}, "standard_errors": {}, "definitions": {"valence_offset_eV": "The film's valence edge less the substrate's.", "conduction_offset_eV": "The film's conduction edge less the substrate's.", "work_of_separation_J_per_m2": "The energy to part the interface into two relaxed slabs, with the film still strained.", "shortest_distance_across_A": "The shortest distance between an atom of the substrate and one of the film.", "interface_dipole_eV": "How far joining raises the film's levels against the substrate's, from where a common vacuum level puts them."}, "search": ["the learned potential PET-MAD, with D3's dispersion, relaxed 32 placings, and has a work of separation of 0.95 J/m² for this one", "ScPdSb ends, before relaxing and in one cell of its face, in ScPdSb, ScPdSb at 2.2 Å", "GeSe ends, before relaxing and in one cell of its face, in GeSe, GeSe at 2.6 Å"], "other_endings": [], "bonding": "shortest distance across 2.49 Å (Ge–Pd, the film's atom first); contacts within 1.17 times their covalent radii and 0.7 Å of both atoms' shortest: Ge–Pd 3.5 per nm² at 2.49–2.62 Å, Se–Pd 1.2 per nm² at 2.67 Å, Se–Sc 3.5 per nm² at 2.75–2.86 Å, Ge–Sb 1.2 per nm² at 2.82 Å, Ge–Sc 2.4 per nm² at 3.12–3.21 Å", "structure": {"cell_A": [[4.475, 0.0, 0.0], [0.0, 18.984, 0.0], [0.0, 0.0, 61.44]], "symbols": "Sc Pd Sb Sc Pd Sb Sc Pd Sb Sc Pd Sb Sc Pd Sb Sc Pd Sb Sc Pd Sb Sc Pd Sb Sc Pd Sb Sc Pd Sb Sc Pd Sb Sc Pd Sb Sc Pd Sb Sc Pd Sb Sc Pd Sb Sc Pd Sb Sc Pd Sb Sc Pd Sb Sc Pd Sb Sc Pd Sb Sc Pd Sb Sc Pd Sb Sc Pd Sb Sc Pd Sb Sc Pd Sb Sc Pd Sb Sc Pd Sb Sc Pd Sb Sc Pd Sb Sc Pd Sb Ge Se Se Ge Ge Se Se Ge Ge Se Se Ge Ge Se Se Ge Ge Se Se Ge Ge Se Se Ge Ge Se Se Ge Ge Se Se Ge Ge Se Se Ge Ge Se Se Ge Ge Se Se Ge Ge Se Se Ge Ge Se Se Ge Ge Se Se Ge Ge Se Se Ge Ge Se Se Ge Ge Se Se Ge Ge Se Se Ge Ge Se Se Ge Ge Se Se Ge Ge Se Se Ge Ge Se Se Ge Ge Se Se Ge Ge Se Se Ge Ge Se Se Ge", "substrate_atoms": 90, "positions_from_the_learned_potential_A": [[2.24, 3.11, 7.14], [0.01, 1.5, 7.12], [2.25, 18.89, 6.85], [0.0, 18.97, 9.21], [2.24, 4.74, 9.27], [0.0, 3.17, 9.24], [2.24, 3.16, 11.48], [0.0, 1.58, 11.48], [2.24, 0.0, 11.48], [0.0, 0.0, 13.72], [2.24, 4.75, 13.72], [0.0, 3.16, 13.72], [2.24, 3.16, 15.95], [0.0, 1.58, 15.95], [2.24, 0.0, 15.95], [0.0, 0.0, 18.19], [2.24, 4.75, 18.19], [0.0, 3.16, 18.19], [2.24, 3.16, 20.43], [0.0, 1.58, 20.43], [2.24, 0.0, 20.43], [0.01, 18.97, 22.65], [2.23, 4.76, 22.67], [4.47, 3.17, 22.64], [2.23, 3.18, 24.88], [0.03, 1.56, 24.83], [2.29, 0.02, 24.92], [0.17, 0.15, 27.25], [2.08, 4.77, 27.13], [4.36, 3.16, 27.02], [2.24, 9.43, 7.14], [0.01, 7.83, 7.12], [2.25, 6.23, 6.85], [0.0, 6.32, 9.21], [2.24, 11.07, 9.27], [0.0, 9.5, 9.24], [2.24, 9.49, 11.48], [0.0, 7.91, 11.48], [2.24, 6.33, 11.48], [0.0, 6.33, 13.72], [2.24, 11.07, 13.72], [0.0, 9.49, 13.72], [2.24, 9.49, 15.95], [0.0, 7.91, 15.95], [2.24, 6.33, 15.95], [0.0, 6.33, 18.19], [2.24, 11.07, 18.19], [0.0, 9.49, 18.19], [2.24, 9.49, 20.43], [0.0, 7.91, 20.43], [2.24, 6.33, 20.43], [4.46, 6.33, 22.66], [2.23, 11.07, 22.67], [4.46, 9.48, 22.66], [2.18, 9.52, 24.94], [4.42, 7.9, 24.87], [2.18, 6.35, 24.95], [4.36, 6.42, 27.25], [2.1, 11.2, 27.16], [4.36, 9.51, 27.07], [2.24, 15.76, 7.14], [0.01, 14.16, 7.12], [2.25, 12.56, 6.85], [0.0, 12.65, 9.21], [2.24, 17.4, 9.27], [0.0, 15.83, 9.24], [2.24, 15.82, 11.48], [0.0, 14.24, 11.48], [2.24, 12.66, 11.48], [0.0, 12.66, 13.72], [2.24, 17.4, 13.72], [0.0, 15.82, 13.72], [2.24, 15.82, 15.95], [0.0, 14.24, 15.95], [2.24, 12.66, 15.95], [0.0, 12.66, 18.19], [2.24, 17.4, 18.19], [0.0, 15.82, 18.19], [2.24, 15.82, 20.43], [0.0, 14.24, 20.43], [2.24, 12.66, 20.43], [0.0, 12.63, 22.64], [2.25, 17.41, 22.66], [0.01, 15.82, 22.63], [2.29, 15.84, 24.84], [0.02, 14.19, 24.82], [2.24, 12.67, 24.92], [4.38, 12.79, 27.26], [2.4, 17.42, 27.13], [0.15, 15.86, 26.91], [3.99, 10.34, 54.59], [1.23, 8.45, 54.4], [3.48, 10.35, 52.11], [1.76, 8.45, 51.91], [0.73, 10.35, 49.05], [3.5, 8.45, 48.79], [1.27, 10.35, 46.54], [2.97, 8.46, 46.28], [3.98, 10.34, 43.56], [1.2, 8.45, 43.3], [3.44, 10.34, 41.05], [1.75, 8.44, 40.8], [0.73, 10.35, 38.07], [3.5, 8.45, 37.81], [1.27, 10.35, 35.56], [2.97, 8.46, 35.3], [4.11, 10.4, 32.7], [1.34, 8.47, 32.36], [3.58, 10.32, 30.21], [1.86, 8.48, 29.82], [3.99, 14.14, 54.59], [1.23, 12.24, 54.4], [3.48, 14.14, 52.11], [1.76, 12.25, 51.91], [0.73, 14.15, 49.05], [3.5, 12.25, 48.79], [1.27, 14.14, 46.54], [2.97, 12.25, 46.28], [3.98, 14.13, 43.56], [1.2, 12.24, 43.3], [3.44, 14.14, 41.05], [1.75, 12.24, 40.8], [0.73, 14.15, 38.07], [3.5, 12.25, 37.81], [1.27, 14.14, 35.56], [2.97, 12.25, 35.3], [4.08, 14.18, 32.37], [1.28, 12.29, 32.17], [3.46, 14.01, 29.68], [1.91, 12.07, 29.61], [3.99, 17.94, 54.59], [1.23, 16.04, 54.4], [3.48, 17.94, 52.11], [1.76, 16.04, 51.91], [0.73, 17.95, 49.05], [3.5, 16.04, 48.79], [1.27, 17.94, 46.54], [2.97, 16.05, 46.28], [3.98, 17.93, 43.56], [1.2, 16.04, 43.3], [3.44, 17.94, 41.05], [1.75, 16.03, 40.8], [0.73, 17.95, 38.07], [3.5, 16.04, 37.81], [1.27, 17.94, 35.56], [2.97, 16.05, 35.3], [4.31, 17.83, 33.09], [1.3, 16.04, 32.26], [3.34, 18.19, 29.47], [1.66, 16.04, 29.31], [3.99, 2.75, 54.59], [1.23, 0.85, 54.4], [3.48, 2.75, 52.11], [1.76, 0.86, 51.91], [0.73, 2.76, 49.05], [3.5, 0.86, 48.79], [1.27, 2.75, 46.54], [2.97, 0.86, 46.28], [3.98, 2.74, 43.56], [1.2, 0.85, 43.3], [3.44, 2.75, 41.05], [1.75, 0.85, 40.8], [0.73, 2.76, 38.07], [3.5, 0.86, 37.81], [1.27, 2.75, 35.56], [2.97, 0.86, 35.3], [4.04, 2.78, 32.66], [1.27, 0.84, 32.24], [3.47, 2.8, 30.17], [1.67, 1.06, 29.76], [3.99, 6.55, 54.59], [1.23, 4.65, 54.4], [3.48, 6.55, 52.11], [1.76, 4.65, 51.91], [0.73, 6.56, 49.05], [3.5, 4.65, 48.79], [1.27, 6.55, 46.54], [2.97, 4.66, 46.28], [3.98, 6.54, 43.56], [1.2, 4.65, 43.3], [3.44, 6.55, 41.05], [1.75, 4.64, 40.8], [0.73, 6.56, 38.07], [3.5, 4.65, 37.81], [1.27, 6.55, 35.56], [2.97, 4.66, 35.3], [4.17, 6.55, 32.63], [1.29, 4.66, 32.24], [3.66, 6.6, 29.98], [1.98, 4.77, 29.62]], "relaxed_positions_A": [[2.24, 3.11, 7.14], [0.01, 1.5, 7.12], [2.25, 18.89, 6.85], [0.0, 18.97, 9.21], [2.24, 4.74, 9.27], [0.0, 3.17, 9.24], [2.24, 3.16, 11.48], [0.0, 1.58, 11.48], [2.24, 0.0, 11.48], [0.0, 0.0, 13.72], [2.24, 4.75, 13.72], [0.0, 3.16, 13.72], [2.24, 3.16, 15.95], [0.0, 1.58, 15.95], [2.24, 0.0, 15.95], [0.0, 0.0, 18.19], [2.24, 4.75, 18.19], [0.0, 3.16, 18.19], [2.24, 3.16, 20.43], [0.0, 1.58, 20.43], [2.24, 0.0, 20.43], [0.01, 18.97, 22.65], [2.22, 4.76, 22.67], [4.46, 3.17, 22.65], [2.21, 3.16, 24.88], [0.02, 1.53, 24.81], [2.28, 0.0, 24.93], [0.12, 0.14, 27.21], [2.04, 4.77, 27.14], [4.33, 3.15, 27.02], [2.24, 9.43, 7.14], [0.01, 7.83, 7.12], [2.25, 6.23, 6.85], [0.0, 6.32, 9.21], [2.24, 11.07, 9.27], [0.0, 9.5, 9.24], [2.24, 9.49, 11.48], [0.0, 7.91, 11.48], [2.24, 6.33, 11.48], [0.0, 6.33, 13.72], [2.24, 11.07, 13.72], [0.0, 9.49, 13.72], [2.24, 9.49, 15.95], [0.0, 7.91, 15.95], [2.24, 6.33, 15.95], [0.0, 6.33, 18.19], [2.24, 11.07, 18.19], [0.0, 9.49, 18.19], [2.24, 9.49, 20.43], [0.0, 7.91, 20.43], [2.24, 6.33, 20.43], [4.45, 6.32, 22.68], [2.22, 11.07, 22.68], [4.45, 9.48, 22.68], [2.16, 9.5, 24.94], [4.4, 7.86, 24.88], [2.15, 6.34, 24.96], [4.32, 6.39, 27.25], [2.05, 11.19, 27.16], [4.33, 9.51, 27.08], [2.24, 15.76, 7.14], [0.01, 14.16, 7.12], [2.25, 12.56, 6.85], [0.0, 12.65, 9.21], [2.24, 17.4, 9.27], [0.0, 15.83, 9.24], [2.24, 15.82, 11.48], [0.0, 14.24, 11.48], [2.24, 12.66, 11.48], [0.0, 12.66, 13.72], [2.24, 17.4, 13.72], [0.0, 15.82, 13.72], [2.24, 15.82, 15.95], [0.0, 14.24, 15.95], [2.24, 12.66, 15.95], [0.0, 12.66, 18.19], [2.24, 17.4, 18.19], [0.0, 15.82, 18.19], [2.24, 15.82, 20.43], [0.0, 14.24, 20.43], [2.24, 12.66, 20.43], [-0.02, 12.62, 22.66], [2.25, 17.41, 22.66], [0.01, 15.81, 22.64], [2.27, 15.83, 24.85], [-0.01, 14.18, 24.83], [2.21, 12.67, 24.93], [4.36, 12.76, 27.25], [2.36, 17.42, 27.17], [0.11, 15.87, 26.91], [4.05, 10.39, 54.54], [1.29, 8.49, 54.34], [3.54, 10.39, 52.05], [1.82, 8.49, 51.86], [0.79, 10.4, 49.0], [3.57, 8.49, 48.74], [1.33, 10.39, 46.49], [3.03, 8.5, 46.23], [4.04, 10.38, 43.51], [1.27, 8.49, 43.25], [3.51, 10.39, 41.0], [1.81, 8.48, 40.74], [0.79, 10.4, 38.02], [3.57, 8.49, 37.76], [1.33, 10.39, 35.51], [3.03, 8.5, 35.25], [4.16, 10.41, 32.72], [1.39, 8.49, 32.37], [3.65, 10.29, 30.24], [1.9, 8.51, 29.8], [4.05, 14.18, 54.54], [1.29, 12.29, 54.34], [3.54, 14.19, 52.05], [1.82, 12.29, 51.86], [0.79, 14.19, 49.0], [3.57, 12.29, 48.74], [1.33, 14.19, 46.49], [3.03, 12.3, 46.23], [4.04, 14.18, 43.51], [1.27, 12.29, 43.25], [3.51, 14.18, 41.0], [1.81, 12.28, 40.74], [0.79, 14.19, 38.02], [3.57, 12.29, 37.76], [1.33, 14.19, 35.51], [3.03, 12.3, 35.25], [4.13, 14.18, 32.36], [1.32, 12.28, 32.15], [3.54, 13.97, 29.7], [1.97, 12.05, 29.59], [4.05, 17.98, 54.54], [1.29, 16.08, 54.34], [3.54, 17.98, 52.05], [1.82, 16.09, 51.86], [0.79, 17.99, 49.0], [3.57, 16.09, 48.74], [1.33, 17.98, 46.49], [3.03, 16.09, 46.23], [4.04, 17.97, 43.51], [1.27, 16.08, 43.25], [3.51, 17.98, 41.0], [1.81, 16.07, 40.74], [0.79, 17.99, 38.02], [3.57, 16.09, 37.76], [1.33, 17.98, 35.51], [3.03, 16.09, 35.25], [4.34, 17.87, 32.97], [1.33, 16.08, 32.2], [3.4, 18.21, 29.5], [1.7, 15.97, 29.25], [4.05, 2.79, 54.54], [1.29, 0.9, 54.34], [3.54, 2.8, 52.05], [1.82, 0.9, 51.86], [0.79, 2.8, 49.0], [3.57, 0.9, 48.74], [1.33, 2.8, 46.49], [3.03, 0.91, 46.23], [4.04, 2.79, 43.51], [1.27, 0.9, 43.25], [3.51, 2.79, 41.0], [1.81, 0.89, 40.74], [0.79, 2.8, 38.02], [3.57, 0.9, 37.76], [1.33, 2.8, 35.51], [3.03, 0.91, 35.25], [4.1, 2.8, 32.66], [1.3, 0.87, 32.23], [3.55, 2.82, 30.18], [1.76, 1.07, 29.7], [4.05, 6.59, 54.54], [1.29, 4.69, 54.34], [3.54, 6.59, 52.05], [1.82, 4.7, 51.86], [0.79, 6.6, 49.0], [3.57, 4.7, 48.74], [1.33, 6.59, 46.49], [3.03, 4.7, 46.23], [4.04, 6.58, 43.51], [1.27, 4.69, 43.25], [3.51, 6.59, 41.0], [1.81, 4.68, 40.74], [0.79, 6.6, 38.02], [3.57, 4.7, 37.76], [1.33, 6.59, 35.51], [3.03, 4.7, 35.25], [4.22, 6.59, 32.62], [1.33, 4.68, 32.19], [3.69, 6.66, 30.03], [2.06, 4.78, 29.62]], "largest_force_eV_per_A": 0.026}, "notes_on_the_results": {"warnings": ["The calculated cell of GeSe differs in shape from its measured one by over 5%, so the fit and the strains may not be the real crystal's."]}, "run_times": ["structure search with the learned potential PET-MAD and D3 (190 atoms): 268 s on 16 vCPUs (AMD EPYC).", "r²SCAN+rVV10 potentials and edges of a bulk crystal in our DFT code, 2 runs (3 to 8 atoms): 7 to 10 s each on 16 vCPUs (AMD EPYC, Intel Xeon).", "HSE06 band edges of a bulk crystal in our DFT code, 2 runs (3 to 8 atoms): 9 to 10 s each on 16 vCPUs (AMD EPYC).", "r²SCAN+rVV10 relaxation of a slab in our DFT code, 3 runs (90 to 190 atoms): 140 to 1,312 s each on 16 vCPUs (AMD EPYC, Intel Xeon).", "r²SCAN+rVV10 single point of a slab in our DFT code (190 atoms): 469 s on 60 vCPUs (Intel Xeon).", "r²SCAN+rVV10 single point of a slab in our DFT code, 2 runs (90 to 100 atoms): 72 to 177 s each on 16 vCPUs (AMD EPYC)."]}